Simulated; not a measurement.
{"formula": "Ho2ZnS4", "space_group": "Pnma", "property": "dielectric response", "method": {"name": "r²SCAN perturbation theory, at 0 K", "program": "our DFT code", "known_error": "In our tests against measurements, in r²SCAN, electronic permittivities of main-group and closed-shell compounds were typically 4% too high (65 crystals), and static ones under 20 were 4% off (85, mostly measured at room temperature), but no tested crystal had 4f in the core without being an oxide."}, "notes": ["The indices and the reflectance, at normal incidence, hold well below the gap and above the vibrations, and the polarisability is by Clausius and Mossotti's relation. A single permittivity is a mean over directions, and the single index and the reflectance follow from the mean electronic permittivity. The principal indices are listed lowest first, and the birefringence is their spread.", "Tensors have x along a and y in the plane of a and b, and a Born tensor is that of the atom at its site's listed position, with a row for each direction of the field. An element's sites are numbered in the structure's order.", "The listed frequencies are harmonic, at Γ and transverse, with each degenerate set given once. Stability away from Γ wasn't calculated.", "The remaining notes are on the crystal's structure and ground state.", "Ho is calculated as trivalent, with its 4f electrons held in the core, so their moment and levels are left out. Its PAW file is pslibrary's, regenerated with an added f projector that was set by agreement with VASP.", "The gap in r²SCAN is usually too narrow, but the 4f levels that are left out, above all Pr's and Tb's, can really lie inside a wide gap, and make the real one narrower still."], "caution": "The crystal's structure or ground state is in some doubt; see the notes after the results.", "values": {"static_permittivity": 13.4, "electronic_permittivity": 5.51, "ionic_permittivity": 7.92, "refractive_index": 2.35, "principal_refractive_indices": [2.337, 2.351, 2.352], "birefringence": 0.014, "reflectance_below_the_gap": 0.162, "electronic_polarisability_Å3_per_formula_unit": 23.7, "static_permittivity_tensor": [[13.7, 0, 0], [0, 14.5, 0], [0, 0, 12.1]], "electronic_permittivity_tensor": [[5.46, 0, 0], [0, 5.53, 0], [0, 0, 5.53]], "born_charges_e": [{"site": "Ho1", "mean": 3.76, "tensor": [[3.6, -0.63, 0.2], [-0.58, 4.17, -0.51], [0.22, -0.43, 3.52]]}, {"site": "Ho2", "mean": 4.2, "tensor": [[4.58, 0, 0.19], [0, 4.22, 0], [0.1, 0, 3.8]]}, {"site": "Zn", "mean": 1.88, "tensor": [[1.63, 0, 0], [0, 1.72, 0], [0.01, 0, 2.31]]}, {"site": "S1", "mean": -2.48, "tensor": [[-2.81, 0, 0.73], [0, -2.26, 0], [0.72, 0, -2.36]]}, {"site": "S2", "mean": -2.4, "tensor": [[-2.29, 0, -0.04], [0, -2.22, 0], [-0.05, 0, -2.71]]}, {"site": "S3", "mean": -2.48, "tensor": [[-2.36, 0.19, -0.3], [0.15, -2.81, 0.62], [-0.32, 0.65, -2.28]]}], "infrared_active_frequencies_cm-1": [51, 53, 64, 70, 74, 78, 83, 87, 88, 97, 111, 142, 145, 153, 163, 176, 192, 198, 202, 218, 220, 221, 222, 228, 229, 232, 239, 246, 275, 308, 313, 326, 337, 345, 346], "permittivity_that_each_adds": [0.01, 0.09, 0.01, 0.15, 0.04, 0.22, 0.11, 0.01, 0.04, 0.04, 0.27, 0.41, 0.25, 0.28, 0.13, 0.03, 0.65, 1.46, 1.63, 0.12, 1.03, 0.1, 0.0, 0.01, 0.01, 0.0, 0.09, 0.0, 0.29, 0.19, 0.1, 0.04, 0.02, 0.07, 0.01], "other_optical_frequencies_cm-1": [39, 48, 56, 58, 64, 75, 76, 78, 78, 100, 101, 105, 121, 126, 140, 146, 147, 190, 194, 205, 205, 208, 217, 217, 219, 219, 219, 223, 228, 233, 234, 240, 247, 253, 256, 268, 269, 288, 290, 291, 293, 300, 326, 331, 359, 369], "highest_polar_longitudinal_frequency_cm-1": 368}, "structure": {"cell": {"a": 13.429, "b": 7.833, "c": 6.285}, "sites": [["Ho", "4a", 0, 0, 0], ["Ho", "4c", 0.2339, 0.25, 0.4948], ["Zn", "4c", 0.4082, 0.25, 0.9113], ["S", "4c", 0.0696, 0.25, 0.7427], ["S", "4c", 0.4098, 0.25, 0.2741], ["S", "8d", 0.1681, 0.5143, 0.2448]], "relaxed_in": "r²SCAN", "starting_structure": "a calculated one from the Materials Project"}, "ground_state": {"method": "r²SCAN", "program": "our DFT code", "energy_above_hull_meV_per_atom": 16, "magnetic_order_without_4f_moments": "none"}, "notes_on_the_results": {"notes": ["Of the 7.92 that the ions add to the mean permittivity, 1.63 comes from the vibration at 202 cm⁻¹ (kinetic energy 67% S, 18% Zn and 15% Ho), 1.46 from that at 198 cm⁻¹ (76% S and 19% Ho) and 1.03 from that at 220 cm⁻¹ (71% S and 24% Zn). The lowest vibration that adds 0.1 or more is at 70 cm⁻¹ (86% Ho), and adds 0.15. The polar vibrations' mean frequency, weighted by what each adds and taken over inverse squares, is 159 cm⁻¹. That leaves out those under 64 cm⁻¹, which together add only 0.10.", "The lowest optical vibration's kinetic energy is 79% Ho and 18% S, and the highest one's 93% S.", "The structure's symmetry forbids piezoelectricity.", "The remaining notes are on the crystal's structure and ground state.", "Learned potentials relaxed some other structures of this formula and put them higher, and DFT didn't calculate them, so one may still be lower."]}, "run_times": {"this_property": ["Our DFT code, r²SCAN DFPT Γ-point phonons, permittivity and Born charges with their ground state (28 atoms, 24 k-points, 192-point k-mesh for the field's response in a reduced basis): 23 min on 16 vCPUs (AMD EPYC)."]}}